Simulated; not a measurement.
{"formula": "RbTbSe2", "space_group": "R-3m", "property": "electric field gradients and quadrupole couplings", "method": {"name": "r²SCAN+rVV10", "program": "our DFT code", "known_error": "In our tests on 74 crystals, 83 quadrupole couplings of various elements lay typically 10% from the measured ones, and within 25% four times in five, though small ones can be far off."}, "notes": ["The gradients are for atoms at rest. Vzz is the tensor's principal value of largest size. A coupling is the size of eQVzz/h, for the isotope's tabulated quadrupole moment Q (Stone, IAEA, INDC(NDS)-0833, 2021).", "Any hyperfine field from the 4f moments of Tb is left out.", "The remaining notes are on the crystal's structure and ground state.", "Tb is calculated as trivalent, with its 4f electrons held in the core, so their moment and levels are left out. Its PAW file is pslibrary's, regenerated with an added f projector that was set by agreement with VASP.", "The gap in r²SCAN+rVV10 is usually too narrow, but the 4f levels that are left out, above all Pr's and Tb's, can really lie inside a wide gap, and make the real one narrower still."], "structure": {"cell": {"a": 4.207, "c": 23.691}, "sites": [["Rb", "3a", 0, 0, 0], ["Tb", "3b", 0, 0, 0.5], ["Se", "6c", 0, 0, 0.2327]], "relaxed_in": "r²SCAN+rVV10", "starting_structure": "a measured one from the Crystallography Open Database"}, "values": {"sites": {"Rb": {"Vzz_1e21_V_per_m2": -5.43, "asymmetry": 0.0, "Vzz_axis": "along c", "isotope": "87Rb", "quadrupole_coupling_size_MHz": 17.5, "highest_NQR_line_MHz": 8.76}, "Tb": {"Vzz_1e21_V_per_m2": null}, "Se": {"Vzz_1e21_V_per_m2": -0.136, "asymmetry": 0.0}}}, "ground_state": {"method": "r²SCAN+rVV10", "program": "our DFT code", "energy_above_hull_meV_per_atom": 0, "magnetic_order_without_4f_moments": "none"}, "notes_on_the_results": {"notes": ["In 10²¹ V/m², Vzz comes out as +2.63 (asymmetry 0.00) at Tb. That isn't given as a value, since the 4f electrons are frozen as a round shell, which leaves out their own gradient."]}, "run_times": {"this_property": ["Our DFT code, r²SCAN+rVV10 single point with electric field gradients (4 atoms, 392 k-points): 7 s on 4 vCPUs (AMD EPYC)."]}}